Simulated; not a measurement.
{"formula": "Ag2HgOCl2", "space_group": "Cmc2_1", "property": "band gap", "method": {"name": "HSE06, without phonons or spin–orbit coupling, but for the values that name the coupling", "program": "dft", "known_error": "In our tests on 80 compounds of Cu or Ag, HSE06 missed the measured gap by 0.35 eV on average, and was usually too narrow."}, "notes": ["The change that spin–orbit coupling makes to the gap is from HSE06 made self-consistent with it.", "Coordinates of k are in the reciprocal axes of the conventional cell."], "values": {"band_gap_eV": 2.02, "gap_type": "indirect", "valence_top_at": "zone-boundary point k = (1, 0, 0)", "conduction_bottom_at": "Γ", "least_direct_gap_eV": 2.35, "least_direct_gap_at": "Γ", "band_gap_with_spin_orbit_eV": 2.01, "least_direct_gap_with_spin_orbit_eV": 2.35}, "structure": {"cell": {"a": 11.243, "b": 7.291, "c": 6.546}, "sites": [["Ag", "8b", 0.1363, 0.0996, 0], ["Hg", "4a", 0, 0.4875, 0.3262], ["O", "4a", 0, 0.3369, 0.0675], ["Cl", "8b", 0.165, 0.219, 0.6182]], "relaxed_in": "r²SCAN", "starting_structure": "a calculated one, made by putting other elements into a structure from the Materials Project or the Crystallography Open Database and relaxing it with the learned potential PET-OMat"}, "ground_state": {"method": "r²SCAN", "program": "dft", "energy_above_hull_meV_per_atom": 34, "band_gap_eV": 1.05, "band_gap_with_spin_orbit_eV": 1.04, "magnetic_order": "none"}, "run_times": {"this_property": ["HSE06 single point (12 atoms, 64 k-points): 38 s on 16 vCPUs (Intel Xeon).", "HSE06 single point with band energies (12 atoms, 3×3×3 k-mesh, bands at 1 k-point): 29 s on 16 vCPUs (Intel Xeon).", "HSE06+SOC single point with band energies (12 atoms, 3×3×3 k-mesh, bands at 1 k-point): 2.0 min on 32 vCPUs (Intel Xeon).", "Together these used 82 vCPU-minutes."]}}